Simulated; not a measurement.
{"formula": "MgAg4Zn3", "space_group": "Pmm2", "property": "optical response and colour of a metal", "method": {"name": "r²SCAN", "program": "dft", "known_error": "In our tests on 21 metals, its reflectance near 633 nm missed the measured one by 4 percentage points in the median, but by 19 to 28 in copper, TiN and AuAl₂, and in an earlier test by 38 in VN."}, "notes": ["The spectrum is that of independent particles, without local fields or spin–orbit coupling. The free electrons' damping isn't calculated, but taken as 0.1 eV. The transitions between bands are smeared by 0.1 eV, and their lifetimes, which would smooth peaks and dips, are left out.", "A reflectance is a flat surface's at normal incidence, and the colour is that of its mirror reflection in daylight. They and ε are means over polarisations. The film is free-standing and has that mean ε, and the sunlight is AM1.5G. The sphere is far smaller than the wavelength, and a value for a range is a mean over photon energy. The dip is the lowest clear local minimum from 390 to 750 nm, and its place is only rough.", "r²SCAN puts the filled d bands of Ag too high, so any transitions from them begin too low, in a true metal by some tenths of an eV.", "The lowest plasmon is taken as the first energy at which ε₁ rises through zero with an ε₂ under 2, or under 5 if that zero is sharp. The strongest peak of energy loss can lie far higher. Over 8 eV ε₁ often grazes zero, so the plasmon can be many eV wide, and another zero could have counted. Its energy hasn't been tested against measurement."], "caution": "The crystal's structure or ground state is in some doubt; see the notes after the results.", "values": {"unscreened_plasma_energy_of_free_electrons_eV": 7.86, "least_unscreened_plasma_energy_over_polarisations_eV": 7.45, "polarisation_of_plasmon_and_onset": "none, as they are those of the mean ε", "lowest_plasmon_eV": 8.93, "interband_onset_eV": null, "reflectance_percent": {"450 nm": 65, "550 nm": 65, "633 nm": 74, "650 nm": 75}, "permittivity_at_633_nm": {"ε1": -14, "ε2": 13}, "dip_in_reflectance": {"wavelength_nm": 470, "reflectance_percent": 64}, "interband_ε2": {"0.5 eV": 60, "0.75 eV": 24, "1 eV": 16, "1.25 eV": 13, "1.5 eV": 13, "2 eV": 12, "3 eV": 9.8, "5 eV": 2.9}, "plasmonic_quality_−ε1/ε2_at_633_nm": 1.0, "colour_CIELAB": {"L*": 85, "a*": 4, "b*": 1, "C*": 5}, "sunlight_absorbed_by_an_opaque_piece_percent": 22, "daylight_through_a_10_nm_film_percent": 28, "width_of_hyperbolic_range_eV": 0.0, "absorption_of_a_small_sphere_in_water_um2_per_um3": {"400 to 700 nm": 16, "700 to 1350 nm": 2.7}, "mean_interband_ε2_from_800_to_2500_nm": 21}, "structure": {"cell": {"a": 2.863, "b": 4.332, "c": 10.481}, "sites": [["Mg", "1a", 0, 0, 0], ["Ag", "1a", 0, 0, 0.2645], ["Ag", "1b", 0, 0.5, 0.5924], ["Ag", "1c", 0.5, 0, 0.753], ["Ag", "1d", 0.5, 0.5, 0.107], ["Zn", "1b", 0, 0.5, 0.8468], ["Zn", "1c", 0.5, 0, 0.4975], ["Zn", "1d", 0.5, 0.5, 0.361]], "relaxed_in": "r²SCAN", "starting_structure": "a calculated one from the Alexandria database"}, "ground_state": {"method": "r²SCAN", "program": "dft", "energy_above_hull_meV_per_atom": 53, "magnetic_order": "none"}, "notes_on_the_results": {"notes": ["The free electrons' plasma energy is 7.86 eV (7.5 along a, 8.3 along b and 7.8 along c). The mean ε₁ first rises through zero at 7.84 eV, but with an ε₂ of 2.1 that is too damped to count as a plasmon. With such a loss a zero counts only if its width is under a fifth of its energy, and this one's width is more than that energy. The lowest zero that is sharp, or has little loss, is the plasmon at 8.93 eV.", "The mean ε₂ of the transitions between bands is already over 1 at 0.3 eV, the lowest energy that is looked at, so no onset is given. A clear window, in which it stays under 1 just above the plasmon, is looked for only where the plasmon lies under 5 eV.", "At 633 nm, by axis, ε is −13 + 22i along a, −16 + 8.0i along b and −12 + 9.5i along c. Depending on the polarisation, it reflects 68% along a, 82% along b and 72% along c, a contrast of 13 points by the unrounded values.", "The absorption of a small sphere of it in water has no strong, clear peak between 0.5 and 5 eV, but rises to 170 μm² per μm³ by 5 eV. The sphere's plasmon needs ε₁ near −3.5 and a small ε₂.", "From 7.65 eV to 8 eV, the highest that is looked at, ε₁ is negative for one polarisation and positive for another. But to count as hyperbolic it has to be larger in size than ε₂ in both, and no such range is 0.05 eV wide. Within that stretch it comes nearest at 7.84 eV, where ε is −0.11 + 2.0i along a, 0.12 + 2.2i along b and −0.01 + 2.0i along c.", "The remaining notes are on the crystal's structure and ground state.", "Another structure of this formula, one from Alexandria in space group P4/mmm, lies 41 meV per atom below the crystal."]}, "run_times": {"this_property": ["r²SCAN single point with independent-particle optics (8 atoms, 462 k-points, 231-point k-mesh for the optics, 103 bands, k·p interpolation between the k-points): 2.3 min on 4 vCPUs (Intel Xeon)."]}}